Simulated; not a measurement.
{"formula": "Mg8CoAg2", "space_group": "Immm", "property": "relaxed structure and formation energy", "method": {"name": "r²SCAN", "program": "dft", "known_error": "On magnetic metals in our tests, it missed measured formation enthalpies by 0.08 eV per atom and volumes by 2% on average. Its competing phases and elements may have used any of our builds. Put on one zero, their energies agreed within 0.13 meV per atom in nine of ten, but about one magnetic run in fifty ended in another state."}, "notes": ["A learned potential took the relaxation's first steps, and DFT finished it. No distortion of lower symmetry was looked for, except any that an order of spins or orbitals brings, so the crystal may be unstable against one.", "The hull is built from a list of measured and predicted phases of these elements, in the same method. Most of those were relaxed by a learned potential and then loosely by DFT, which in a few left the potential's cell as it was.", "In our tests the cohesive energies of 22 transition metals missed by 0.4 eV per atom on average, and a compound carries its elements' errors in proportion.", "The states at the Fermi level are averaged over about 0.1 eV.", "A label such as Mg1 counts that element's sites, in the structure's order.", "The formation energy is relative to hcp Mg, ferromagnetic fcc Co (lower in r²SCAN than its usual form) and fcc Ag.", "Our list of phases has no other structure of this formula, so none was compared.", "r²SCAN puts the magnetic metals Cr, Fe and Co too low in energy beside many of their compounds, so one that has been made can seem unstable, most of all where that element is among its competing phases. In our tests, the formation energies of CoSb, Co₂P, Zr₂Co, HfCo₂, FeGe, FeSi and Cr₃Si lay about 0.1 to 0.2 eV per atom above measured ones, but those of Pt's alloys with Cr or Fe (CrPt₃, FePt, FePt₃ and Fe₃Pt) lay about as far below.", "r²SCAN can give a metal moments that are too large, or that the real one lacks, and can choose the wrong order."], "values": {"formation_energy_eV_per_atom": -0.014, "energy_above_hull_meV_per_atom": 86, "cohesive_energy_eV_per_atom": 2.21, "band_gap_eV": 0.0, "states_at_fermi_level_per_eV_per_atom": 0.35, "unenhanced_sommerfeld_coefficient_mJ_per_K2_per_mol_of_atoms": 0.83, "density_g_per_cm3": 3.64, "volume_Å3_per_atom": 19.46, "magnetic_order": "antiferromagnetic", "kind_of_order_is_decided_in_this_method": true, "net_moment_μB_per_formula_unit": 0.0, "dimensions_of_bonding": 3, "is_polar": false, "nearest_neighbours_Å": {"Mg–Ag": 2.79, "Mg–Co": 2.83}, "neighbours": {"Mg1": "2 Ag at 2.83 Å, 7 Mg (1 at 2.87, 2 at 2.91 and 4 at 2.95 Å) and 2 Co at 3.33 Å", "Mg2": "2 Co at 2.83 Å, 9 Mg at 2.91 to 3.28 Å and 2 Ag at 3.03 Å", "Mg3": "3 Ag (1 at 2.79 and 2 at 2.92 Å), 1 Co at 2.83 Å and 8 Mg at 2.95 to 3.36 Å", "Co": "12 Mg (8 at 2.83 and 4 at 3.33 Å)", "Ag": "10 Mg at 2.79 to 3.03 Å"}, "shortest_distances_of_other_pairs_Å": {"Co–Ag": 3.59}, "lowest_mixture_of_other_formulas": [{"formula": "Mg26Ag7", "space_group": "Fm-3", "share_of_atoms": 0.857, "formation_energy_eV_per_atom": -0.117, "structure_is_from": "the Materials Project"}, {"formula": "Co", "share_of_atoms": 0.091}, {"formula": "Mg", "share_of_atoms": 0.052}], "energy_above_that_mixture_meV_per_atom": 86}, "structure": {"cell": {"a": 4.622, "b": 7.678, "c": 12.066}, "sites": [["Mg", "4g", 0, 0.3128, 0], ["Mg", "4i", 0, 0, 0.1357], ["Mg", "8l", 0, 0.2182, 0.3488], ["Co", "2b", 0, 0.5, 0.5], ["Ag", "4j", 0.5, 0, 0.2975]], "relaxed_in": "r²SCAN", "before_relaxation": {"source": "a calculated one from the Alexandria database", "space_group": "Immm", "cell": {"a": 4.591, "b": 7.631, "c": 12.239}, "sites": [["Mg", "4g", 0, 0.3075, 0], ["Mg", "4i", 0, 0, 0.1355], ["Mg", "8l", 0, 0.2224, 0.3515], ["Co", "2b", 0, 0.5, 0.5], ["Ag", "4j", 0.5, 0, 0.2992]]}}, "run_times": {"relaxation_and_ground_state": ["The learned potential PET-OMat, first guess at the structure, which DFT may not use (11 atoms): 12 s on 4 vCPUs (AMD EPYC).", "r²SCAN single point, 3 runs (11 atoms): from 10 s (192 k-points, light settings) to 22 s (192 k-points, spin-polarised, light settings) on 4 vCPUs (Intel Xeon), summing to 48 s.", "r²SCAN single point, 8 runs (spin-polarised): from 9 s (11 atoms, 256 k-points, light settings) to 86 s (22 atoms, 240 k-points) on 16 vCPUs, summing to 3.5 min.", "r²SCAN relaxation, 6 runs (spin-polarised): from 16 s (11 atoms, 189 k-points, 5 steps) to 63 s (22 atoms, 240 k-points, 4 steps) on 16 vCPUs (AMD EPYC), summing to 3.2 min.", "r²SCAN single point with band energies (22 atoms, 240 k-points, bands at 177 k-points, spin-polarised): 1.9 min on 16 vCPUs (AMD EPYC).", "Together these used 2.3 vCPU-hours."]}}